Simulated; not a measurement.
{"formula": "Cd2OSe", "space_group": "Cmc2_1", "property": "lattice thermal conductivity", "of": {"temperature_K": 300}, "method": {"name": "the phonons' Boltzmann equation with three-phonon, four-phonon and isotope scattering but none by electrons, and wave-like tunnelling between branches, on forces from r²SCAN", "program": "The DFT code, phono3py 4.13 and FourPhonon 1.3, with our own scripts for the force constants", "known_error": "In our test of r²SCAN near 300 K on 44 crystals that are bonded in three dimensions, it lay typically 13% above single crystals' measured values and 50% above polycrystals', and one in ten was off by a factor of 2. None of those was a metal or a magnet, or held hydrogen."}, "notes": ["The crystal is taken as perfectly ordered, and any mixing of its elements on one kind of site, as in a solid solution, would usually lower the conductivity, and greatly if their masses differ widely.", "The conductivity is a mean over directions, for the perfect lattice as it is at 0 K, whether or not that survives to this temperature.", "The force constants were fitted to the forces in 178 randomly displaced supercells, without the long-range forces of Born charges, which need a gap.", "In r²SCAN the crystal has no gap, or one of under 0.1 eV. Heat that electrons carry, which is most of a good metal's, is left out, and so is their scattering of phonons. In our test, InAs, InSb and black phosphorus, whose calculated gaps are under 0.1 eV, came within 13% of their measured conductivities. Cu, TiC and θ-TaN came within 15% of the lattice's part in published calculations that have that scattering, but W was 4 times as high. Al was about 2 to 3.5 times as high as published even without it. TiN, HfN, TaC and NbC, which were checked for their high values, were 4 to 9 times as high as published lattice parts.", "The strongest bonds set the cubic forces' share, which says little of a loosely held atom.", "The carriers' medians are weighted by the heat that each mode carries, and that of the free path needn't be the product of the other two. These medians follow whichever modes still carry the heat, so more scattering can raise them.", "Branches are counted from the lowest at each wavevector.", "The phonons' mesh has 1,350 wavevectors, and a listed mode's share of the heat is that of all its equivalent wavevectors together. The modes nearest Γ also stand for the longer waves that the mesh misses, so their shares, and those of the lowest frequencies, depend on the mesh. The four-phonon rates are sampled at random, so the lifetime and share of a mode that is scattered mostly that way can be far off.", "Tunnelling between branches is in the conductivity, and is left out of the shares of the heat and of the medians.", "An element's sites are numbered in the order in which the structure lists them.", "The heat capacity and the diffusivity too are the vibrations' alone.", "The supercells' electrons are smeared by 0.2 eV, which weakens any anomaly that comes from the Fermi surface.", "Wavevectors q are in the reciprocal axes of the conventional cell. After ≡ comes the shortest equivalent one."], "caution": "The crystal's structure or ground state is in some doubt; see the notes after the results.", "values": {"conductivity_W_per_m_K": 1.7, "conductivity_by_axis_W_per_m_K": {"a": 2.3, "b": 1.2, "c": 1.7}, "isotopically_pure_conductivity_W_per_m_K": 1.8, "conductivity_in_100_nm_grains_W_per_m_K": 1.4, "conductivity_by_axis_within_one_100_nm_grain_W_per_m_K": {"a": 1.9, "b": 0.99, "c": 1.2}, "frequency_below_which_heat_is_carried_in_100_nm_grains_cm-1": {"50%": 46, "90%": 156}, "percent_of_heat_by_the_lowest_three_branches_in_100_nm_grains": 52, "lattice_thermal_diffusivity_mm2_per_s": 0.93, "isochoric_heat_capacity_MJ_per_m3_K": 1.87, "heat_carriers": {"median_free_path_nm": 10, "median_speed_km_per_s": 1.5, "median_lifetime_ps": 6.4, "percent_of_heat_capacity_that_carries_half_the_heat": 2.1}, "frequency_below_which_heat_is_carried_cm-1": {"50%": 38, "90%": 137}, "percent_of_heat_by_frequency_cm-1": {"0 to 50": 64, "50 to 100": 23, "100 to 150": 5, "150 to 200": 3, "200 to 250": 0, "250 to 300": 0, "300 to 350": 3, "over 350": 2}, "percent_of_heat_by_branch": {"1": 18, "2": 30, "3": 14, "4": 6, "5": 5, "6": 3, "7 to 24": 24}, "modes_that_carry_the_most_heat": [{"branch": 2, "at": "q = (1/15, 0, 0)", "equivalent_wavevectors": 2, "frequency_cm-1": 10, "speed_km_per_s": 1.7, "lifetime_ps": 210, "percent_of_heat": 3.0}, {"branch": 2, "at": "q = (0, 0, 1/9)", "equivalent_wavevectors": 2, "frequency_cm-1": 10, "speed_km_per_s": 1.7, "lifetime_ps": 220, "percent_of_heat": 2.9}, {"branch": 3, "at": "q = (0, 0, 1/9)", "equivalent_wavevectors": 2, "frequency_cm-1": 22, "speed_km_per_s": 3.6, "lifetime_ps": 40, "percent_of_heat": 2.5}, {"branch": 2, "at": "q = (1/15, 1/5, 1/9)", "equivalent_wavevectors": 8, "frequency_cm-1": 18, "speed_km_per_s": 1.8, "lifetime_ps": 53, "percent_of_heat": 2.4}, {"branch": 2, "at": "q = (1/15, 1/5, 0)", "equivalent_wavevectors": 4, "frequency_cm-1": 15, "speed_km_per_s": 1.9, "lifetime_ps": 74, "percent_of_heat": 2.1}, {"branch": 1, "at": "q = (0, 0, 1/9)", "equivalent_wavevectors": 2, "frequency_cm-1": 10, "speed_km_per_s": 1.6, "lifetime_ps": 170, "percent_of_heat": 2.0}, {"branch": 2, "at": "q = (1/15, 0, 1/9)", "equivalent_wavevectors": 4, "frequency_cm-1": 15, "speed_km_per_s": 1.7, "lifetime_ps": 74, "percent_of_heat": 1.7}, {"branch": 3, "at": "q = (0, 1/5, 0)", "equivalent_wavevectors": 2, "frequency_cm-1": 18, "speed_km_per_s": 3.7, "lifetime_ps": 30, "percent_of_heat": 1.4}], "heat_capacity_weighted_anharmonic_linewidth_percent_of_frequency": 3.9, "cubic_forces_at_classical_thermal_displacements_percent_of_harmonic": 25, "four_phonon_percent_of_heat_carrying_phonons_scattering": 18, "tunnelling_percent_of_conductivity": 8}, "structure": {"cell": {"a": 3.766, "b": 13.794, "c": 6.265}, "sites": [["Cd", "4a", 0, 0.0579, 0], ["Cd", "4a", 0, 0.3334, 0.0806], ["O", "4a", 0, 0.081, 0.6556], ["Se", "4a", 0, 0.3227, 0.651]], "relaxed_in": "r²SCAN", "starting_structure": "a calculated one from the Open Quantum Materials Database"}, "ground_state": {"method": "r²SCAN", "program": "dft", "energy_above_hull_meV_per_atom": 109, "magnetic_order": "none"}, "notes_on_the_results": {"notes": ["The conductivity would be 23% higher without four-phonon scattering, and 2% lower in the relaxation-time approximation.", "Our own correction for the longest sound waves, which phono3py's mesh samples poorly, gives 10% of the conductivity.", "The grains' walls are taken to scatter every phonon. The conductivity in grains includes 0.14 W/(m K) of tunnelling, which was calculated again with the walls' scattering added to the modes' widths. The values by axis within one grain include tunnelling.", "Tunnelling isn't calculated again for the mean values without four-phonon scattering and with one isotope of each element, but is held at 0.14 W/(m K).", "By the fitted force constants, the lowest optical mode at Γ is 36 cm⁻¹, moving the atoms mostly along b, with 79% of its kinetic energy on Cd (43% on Cd2 and 36% on Cd1) and 18% on Se; and the lowest mode of the waves that double the cell, at the zone-boundary point q = (1, 0, 0) ≡ (0, 1, 0), is 22 cm⁻¹, moving the atoms mostly along a, with 67% of its kinetic energy on Cd (38% on Cd2 and 29% on Cd1) and 23% on Se. Under 40 cm⁻¹ the fit can be off by tens of cm⁻¹, and can hide a weak instability. A mode can be low because its atoms are heavy, so these shares needn't show which atom is held most loosely.", "A separate calculation of its harmonic spectrum, by frozen waves, found no imaginary mode at its own wavevectors.", "The remaining notes are on the crystal's structure and ground state.", "Another structure of this formula, one from Alexandria in space group I-42d, lies 25 meV per atom below the crystal.", "The ground state's bands, in r²SCAN, touch or overlap only slightly, and that functional can close a real gap."]}, "run_times": {"this_property": ["Drawing of randomly displaced supercells: 1 s on 4 vCPUs (AMD EPYC).", "r²SCAN single point, 182 runs: from 9 s (24 atoms, 36 k-points) to 68 s (40 atoms, 4×4×4 k-mesh) on 16 vCPUs, summing to 77 min.", "phono3py and FourPhonon, phonon Boltzmann transport with three-phonon scattering and randomly sampled four-phonon processes, after a fit of force constants to given forces (8 atoms, 1,350 three-phonon q-points): 4.6 min on 16 vCPUs (AMD EPYC).", "Together these used 22 vCPU-hours."]}}